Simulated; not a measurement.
{"formula": "Cs3PdO2", "space_group": "Pnnm", "property": "relaxed structure and formation energy", "method": {"name": "r²SCAN+rVV10", "program": "dft"}, "notes": ["The hull is built from a list of measured and predicted phases of these elements, in the same method. Most of those were relaxed by a learned potential and then loosely by DFT, which in a few left the potential's cell as it was.", "In our tests the cohesive energies of 22 transition metals missed by 0.4 eV per atom on average, and a compound carries its elements' errors in proportion.", "A label such as Cs1 counts that element's sites, in the structure's order.", "The formation energy is relative to bcc Cs, fcc Pd (ferromagnetic in r²SCAN+rVV10, unlike the real metal; the moments lower that metal by about 10 meV per Pd atom) and O₂ molecules.", "Our list of phases has no other structure of this formula, so none was compared.", "Its gap is called direct or indirect in the zone of the magnetic cell, which is twice as large as the crystal's primitive cell and folds its bands.", "Without a U, the gap in r²SCAN+rVV10 of a compound with moments on an open d shell can be several times too narrow.", "r²SCAN+rVV10 can choose the wrong magnetic order, or give one to a crystal that really has none."], "values": {"formation_energy_eV_per_atom": -1.036, "energy_above_hull_meV_per_atom": 36, "cohesive_energy_eV_per_atom": 3.12, "band_gap_eV": 0.23, "gap_is_direct": false, "least_direct_gap_eV": 0.33, "density_g_per_cm3": 5.27, "volume_Å3_per_atom": 28.19, "magnetic_order": "antiferromagnetic", "kind_of_order_is_decided_in_this_method": true, "net_moment_μB_per_formula_unit": 0.0, "dimensions_of_bonding": 3, "is_polar": false, "nearest_neighbours_Å": {"Pd–O": 1.94, "Cs–O": 2.88}, "neighbours": {"Cs1": "4 O at 3.13 Å [CsO₄ square, angles 83 to 97°]", "Cs2": "3 O at 2.88 Å [CsO₃ trigonal plane]", "Pd": "2 O at 1.94 Å (180° apart)", "O": "1 Pd at 1.94 Å and 5 Cs (3 at 2.88 and 2 at 3.13 Å) [OPdCs₅ octahedron, angles 76 to 109°]"}, "shortest_distances_of_other_pairs_Å": {"Cs–Pd": 3.59, "Cs–Cs": 3.71}, "lowest_mixture_of_other_formulas": [{"formula": "Cs2O", "space_group": "R-3m", "share_of_atoms": 0.6, "formation_energy_eV_per_atom": -1.195, "structure_is_from": "the Materials Project"}, {"formula": "Cs3Pd2O4", "space_group": "Cmcm", "share_of_atoms": 0.3, "formation_energy_eV_per_atom": -1.183, "structure_is_by_analogy": true}, {"formula": "Pd", "share_of_atoms": 0.1}], "energy_above_that_mixture_meV_per_atom": 36}, "structure": {"cell": {"a": 6.244, "b": 11.593, "c": 4.674}, "sites": [["Cs", "2a", 0, 0, 0], ["Cs", "4g", 0.412, 0.2308, 0], ["Pd", "2c", 0, 0.5, 0], ["O", "4g", 0.2355, 0.6095, 0]], "relaxed_in": "r²SCAN+rVV10", "before_relaxation": {"source": "a calculated one from the Alexandria database", "space_group": "Pnnm", "cell": {"a": 6.434, "b": 12.158, "c": 4.734}, "sites": [["Cs", "2a", 0, 0, 0], ["Cs", "4g", 0.4398, 0.2214, 0], ["Pd", "2c", 0, 0.5, 0], ["O", "4g", 0.2257, 0.61, 0]]}}, "notes_on_the_results": {"notes": ["DFT reaches this structure both by itself and after a learned potential has taken the relaxation's first steps. No distortion of lower symmetry was looked for, except any that an order of spins or orbitals brings, so the crystal may be unstable against one.", "The relaxed crystal is itself among the listed phases, one from Alexandria."], "on_the_method": {"known_error": "On compounds with a large volume per atom in our tests, it missed measured formation enthalpies by 0.06 eV per atom and volumes by 1.7% on average. Its competing phases and elements may have used any of our builds. Put on one zero, their energies agreed within 0.13 meV per atom in nine of ten, but about one magnetic run in fifty ended in another state."}}, "run_times": {"relaxation_and_ground_state": ["The learned potential PET-MAD, first guess at the structure, which DFT may not use (12 atoms): 13 s on 4 vCPUs (AMD EPYC).", "r²SCAN+rVV10 single point, 3 runs (12 atoms): from 16 s (96 k-points, light settings) to 24 s (24 k-points, spin-polarised) on 4 vCPUs (Intel Xeon), summing to 63 s.", "r²SCAN+rVV10 single point, 9 runs (spin-polarised): from 9 s (24 atoms, 48 k-points, light settings) to 33 s (24 atoms, 144 k-points) on 16 vCPUs, summing to 2.7 min.", "r²SCAN+rVV10 relaxation, 3 runs (12 atoms, spin-polarised): from 8 s (24 k-points, 5 steps) to 20 s (120 k-points, 6 steps) on 16 vCPUs, summing to 38 s.", "r²SCAN+rVV10 single point with band energies, 2 runs (24 atoms, 144 k-points, spin-polarised): 42 s (bands at 26 k-points) and 1.9 min (bands at 86 k-points) on 16 vCPUs.", "Together these used 1.7 vCPU-hours."]}}